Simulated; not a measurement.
{"material": "InBi on β-Ga₂O₃(100)", "family": "contacts to zinc oxide and gallium oxide", "design": {"semiconductor": "beta-Ga2O3", "face": "(100)", "contact": "InBi"}, "name": "InBi on β-Ga₂O₃(100)", "semiconductor": "beta-Ga2O3", "semiconductor_face": "(100)", "contact": "InBi", "contact_structure": "relaxed from COD 9008957", "contact_space_group": "P4/nmm", "spin": "none, so any magnetic order is left out", "terminating_element": null, "segregated_element": null, "method": "Periodic cells of alternating semiconductor and contact, each with two interfaces and its own orientation of the contact, which takes the strain. The learned potential PET-MAD chose each cell's endings and arrangement. The DFT code then relaxed all but the semiconductor's middle in r²SCAN (with that build's own PAW datasets, at 540 eV). That build's own runs of the bulk crystals set its energies and levels against tables of the crystals' lattices, energies of formation and HSE06 band edges. Those tables and the comparison with measurements were made beforehand, with older builds of the DFT code. The potential searched the cell twice, on slabs with 6 and with 12 Å of the contact, and the first structure was kept unless the second was over 0.02 J/m² lower by that potential. A barrier joins r²SCAN's Fermi level to the bulk's HSE06 band edges through the electrostatic potential in that middle. It and the interface energy are means of the cell's two interfaces. The interface energy is against the bulk semiconductor and the strained contact, whose strain energy is the learned potential's, at the chemical potentials given, which are in the middle of any range that is left free, and against the pure element for any added atoms. That with no reservoir has each cell at the potentials that favour it least, of those that the two crystals allow. A relaxation has settled once its forces are under 0.12 eV/Å and the next step promises under 0.03 eV, or once they are under 0.35 eV/Å and two steps have gained under 0.03 eV.", "check_against_measurements": {"summary": "This method failed its comparison with measurements on such contacts. Against published electron barriers of 28 contacts on ZnO and β-Ga₂O₃, it was 0.57 eV off (root mean square), and 0.28 eV too low on average. The difference between two contacts was 0.75 eV off, which is worse than the 0.25 eV of predicting none, as it makes barriers vary with the metal far more than measured ones do. Compounds and interface energies are unchecked. That comparison came before the search was made to favour stoichiometric faces, and a rerun of most of its cases was still worse than predicting none. The calculated gaps of ZnO and β-Ga₂O₃ are only 2.50 and 4.19 eV, against a measured 3.35 (as quoted in Allen's thesis, University of Canterbury, 2008) and 4.88 (as quoted by Mock et al., Physical Review B 96, 245205, 2017), so hole barriers are probably too low. So these values are this method's, and aren't known to be a real contact's.", "properties": {}}, "notes": ["with one cell, the barrier is that of the arrangement found, and another search could give a different one", "every interface is clean and at 0 K; the search lets the outer 3 to 4 Å of each crystal mix, which for a reactive metal can take up most or all of the contact, as that may be only 11 Å thick", "the search is short and can miss the lowest arrangement, and the barriers have no image lowering or band bending", "the k-mesh is shifted to leave out the zone's centre, so states at a band's very edge aren't sampled; a negative barrier means that the Fermi level lies in the band, and its size is rough", "in choosing the cells, any more or less O than a stoichiometric face has was priced at whichever end of the semiconductor's range of chemical potentials favours it least"], "caution": "Some of these results are doubtful; see the notes after them.", "electron_barrier_eV": 0.37, "hole_barrier_eV": 3.82, "hse06_band_gap_eV": 4.19, "interface_energy_J_per_m2": 1.02, "interface_energy_with_no_reservoir_J_per_m2": 1.02, "values_are": "means over the cells", "cells_without_a_result": 0, "barrier_standard_error_eV": 0.29, "barrier_standard_error_is": "from the difference between a cell's two interfaces", "chemical_potentials_against_the_elements_eV": {"Ga": -2.61, "O": -1.74, "In": -0.03, "Bi": -0.03}, "cells": [{"contact_face": "(110)", "contact_strains_percent": [3.2, -7.0], "area_angstrom2": 70.6, "formula": "Bi19Ga64In18O96", "electron_barrier_eV": 0.37, "hole_barrier_eV": 3.82, "interface_energy_J_per_m2": 1.02, "rough_electron_barriers_at_the_semiconductors_upper_and_lower_faces_from_the_field_in_its_middle_eV": [0.66, 0.08], "k_mesh": [4, 4, 1], "largest_force_eV_per_angstrom": 0.077, "relaxation_settled": true, "thickest_mixed_layer_angstrom": 0.0, "contact_atoms": 37, "contact_atoms_over_3.6_angstrom_from_the_semiconductors": 28, "structure_from_the_learned_potential": {"lattice_angstrom": [[3.038, 5.808, 0.0], [-9.115, 5.808, 0.0], [3.2, -4.945, 42.612]], "species": ["In", "In", "In", "In", "Bi", "Bi", "Bi", "Bi", "In", "In", "O", "O", "O", "O", "O", "O", "O", "O", "Ga", "Ga", "Ga", "Ga", "Ga", "Ga", "Ga", "Ga", "O", "O", "O", "O", "O", "O", "O", "O", "Ga", "Ga", "Ga", "Ga", "Ga", "Ga", "Ga", "Ga", "O", "O", "O", "O", "O", "O", "O", "O", "O", "O", "O", "O", "O", "O", "O", "O", "Ga", "Ga", "Ga", "Ga", "Ga", "Ga", "Ga", "Ga", "O", "O", "O", "O", "O", "O", "O", "O", "Ga", "Ga", "Ga", "Ga", "Ga", "Ga", "Ga", "Ga", "O", "O", "O", "O", "O", "O", "O", "O", "O", "O", "O", "O", "O", "O", "O", "O", "Ga", "Ga", "Ga", "Ga", "Ga", "Ga", "Ga", "Ga", "O", "O", "O", "O", "O", "O", "O", "O", "Ga", "Ga", "Ga", "Ga", "Ga", "Ga", "Ga", "Ga", "O", "O", "O", "O", "O", "O", "O", "O", "O", "O", "O", "O", "O", "O", "O", "O", "Ga", "Ga", "Ga", "Ga", "Ga", "Ga", "Ga", "Ga", "O", "O", "O", "O", "O", "O", "O", "O", "Ga", "Ga", "Ga", "Ga", "Ga", "Ga", "Ga", "Ga", "O", "O", "O", "O", "O", "O", "O", "O", "Bi", "In", "Bi", "Bi", "In", "In", "In", "Bi", "Bi", "Bi", "Bi", "In", "In", "In", "In", "Bi", "Bi", "Bi", "Bi", "In", "In", "In", "In", "Bi", "Bi", "Bi", "Bi"], "cartesian_positions_angstrom": [[-4.93, 8.651, -16.542], [-1.028, 5.249, -16.468], [-6.965, 5.889, -16.466], [-2.137, 2.293, -16.445], [-7.063, 8.112, -14.525], [1.022, 5.939, -14.432], [-3.037, 9.65, -14.221], [-3.022, 4.273, -14.152], [-1.485, 7.091, -13.455], [-4.622, 6.889, -13.437], [-1.513, 7.452, -11.14], [-4.56, 7.431, -11.129], [-1.509, 1.706, -11.03], [-7.598, 7.503, -11.011], [1.5, 4.228, -10.997], [-1.49, 4.232, -10.988], [-4.543, 4.198, -10.979], [-4.59, 9.999, -10.962], [-3.054, 8.81, -10.76], [-2.984, 2.983, -10.746], [-6.131, 8.792, -10.721], [0.006, 2.953, -10.719], [1.519, 5.879, -10.1], [-7.608, 5.869, -10.085], [-1.503, 5.851, -10.07], [-4.553, 5.84, -10.058], [-6.079, 5.866, -9.058], [-3.027, 5.899, -9.055], [-0.009, 0.065, -9.051], [0.008, 5.909, -9.046], [-3.038, 8.681, -8.889], [-3.042, 2.907, -8.87], [-6.073, 8.692, -8.854], [0.0, 2.915, -8.84], [-4.56, 2.938, -7.823], [-4.55, 8.75, -7.817], [-1.525, 2.941, -7.809], [1.521, 2.943, -7.802], [-6.077, 11.576, -7.061], [0.003, 5.768, -7.056], [-6.078, 5.771, -7.056], [-3.038, 5.771, -7.051], [-4.559, 4.57, -7.031], [-4.551, 10.374, -7.016], [-1.523, 4.574, -7.015], [1.522, 4.569, -6.999], [-4.552, 7.152, -6.9], [-1.522, 7.156, -6.897], [-7.592, 7.148, -6.895], [-1.522, 1.345, -6.892], [-3.041, 5.961, -5.071], [-0.004, 5.962, -5.071], [-6.072, 5.961, -5.072], [0.004, 0.153, -5.072], [-3.038, 8.578, -4.931], [-3.038, 2.77, -4.931], [-6.076, 8.578, -4.931], [-0.0, 2.77, -4.931], [-1.519, 7.369, -4.864], [-1.519, 1.561, -4.864], [-4.557, 7.369, -4.864], [-7.596, 7.369, -4.864], [-3.038, 4.38, -4.054], [-0.0, 4.38, -4.054], [-6.076, 4.38, -4.054], [-6.076, 10.188, -4.054], [-1.519, 4.423, -3.02], [1.519, 4.423, -3.02], [-4.557, 4.423, -3.02], [-4.557, 10.231, -3.02], [-1.519, 7.234, -2.931], [-1.519, 1.426, -2.931], [-4.557, 7.234, -2.931], [-7.596, 7.234, -2.931], [-0.0, 7.276, -1.897], [-0.0, 1.469, -1.897], [-3.038, 7.276, -1.897], [-6.076, 7.276, -1.897], [-1.519, 4.288, -1.087], [1.519, 4.288, -1.087], [-4.557, 4.288, -1.087], [-4.557, 10.096, -1.087], [0.0, 3.079, -1.02], [-6.076, 8.886, -1.02], [-3.038, 3.079, -1.02], [-3.038, 8.886, -1.02], [-0.0, 5.69, -0.913], [-6.076, 11.498, -0.913], [-3.038, 5.69, -0.913], [-6.076, 5.69, -0.913], [-1.519, 4.504, 0.913], [1.519, 4.504, 0.913], [-4.557, 4.504, 0.913], [-4.557, 10.312, 0.913], [-1.519, 7.116, 1.02], [-1.519, 1.308, 1.02], [-4.557, 7.116, 1.02], [-7.596, 7.116, 1.02], [-0.0, 5.907, 1.087], [-0.0, 0.099, 1.087], [-3.038, 5.907, 1.087], [-6.076, 5.907, 1.087], [-1.519, 2.918, 1.897], [1.519, 2.918, 1.897], [-4.557, 2.918, 1.897], [-4.557, 8.726, 1.897], [-0.0, 2.961, 2.931], [-6.076, 8.769, 2.931], [-3.038, 2.961, 2.931], [-3.038, 8.769, 2.931], [-0.0, 5.772, 3.02], [-6.076, 11.58, 3.02], [-3.038, 5.772, 3.02], [-6.076, 5.772, 3.02], [1.519, 5.814, 4.054], [-7.596, 5.814, 4.054], [-1.519, 5.814, 4.054], [-4.557, 5.814, 4.054], [-0.0, 2.826, 4.864], [-6.076, 8.634, 4.864], [-3.038, 2.826, 4.864], [-3.038, 8.634, 4.864], [-7.596, 7.424, 4.931], [-4.557, 7.424, 4.931], [-1.519, 1.616, 4.931], [-1.519, 7.424, 4.931], [1.52, 4.229, 5.06], [-4.556, 10.039, 5.066], [-1.519, 4.232, 5.061], [-4.559, 4.232, 5.066], [-0.001, 3.043, 6.881], [-3.034, 3.044, 6.882], [-6.078, 8.849, 6.89], [-3.04, 8.848, 6.893], [0.004, 5.625, 6.989], [-6.079, 11.431, 6.985], [-3.041, 5.628, 6.992], [-6.08, 5.627, 7.004], [1.519, 4.423, 7.053], [-1.522, 4.432, 7.053], [-4.559, 10.232, 7.063], [-4.56, 4.428, 7.063], [-0.005, 1.44, 7.788], [0.007, 7.253, 7.794], [-6.072, 7.252, 7.816], [-3.04, 7.249, 7.817], [-1.505, 7.265, 8.836], [-7.61, 7.309, 8.837], [-1.513, 1.477, 8.849], [-4.557, 7.286, 8.86], [-4.549, 4.307, 9.04], [-1.518, 4.293, 9.036], [-4.571, 10.136, 9.048], [1.517, 4.332, 9.045], [-6.075, 4.325, 10.072], [-3.035, 4.323, 10.089], [-6.083, 10.151, 10.094], [-0.005, 4.361, 10.063], [-1.52, 7.248, 10.716], [-7.573, 7.227, 10.703], [-1.547, 1.427, 10.724], [-4.55, 7.244, 10.756], [-6.091, 5.974, 10.958], [-3.008, 5.967, 10.976], [-0.005, 0.209, 10.996], [-3.018, 8.506, 10.996], [-3.028, 2.686, 11.026], [-0.001, 5.966, 11.028], [-6.117, 8.521, 11.026], [-0.005, 2.763, 11.125], [-4.581, 7.137, 13.742], [0.143, 3.444, 13.485], [-0.578, 0.294, 14.432], [-2.036, 5.988, 14.802], [-5.204, 9.422, 15.449], [-3.145, 2.932, 15.506], [-6.805, 6.411, 15.532], [-7.468, 8.776, 17.397], [-3.203, 6.166, 17.583], [-1.191, 1.152, 17.357], [-5.794, 3.994, 17.29], [-2.206, 3.606, 18.89], [-6.635, 6.366, 19.07], [-0.572, 6.359, 19.084], [-5.069, 9.241, 19.224], [-9.088, 5.863, 20.847], [-4.409, 2.971, 20.889], [0.247, 3.874, 20.73], [-4.271, 6.83, 20.971], [-0.493, 6.314, 22.492], [-5.21, 9.272, 22.613], [-2.015, 3.422, 22.714], [-6.748, 6.37, 22.728], [-7.524, 8.709, 24.532], [-2.957, 5.937, 24.284], [-1.27, 1.043, 24.48], [-5.751, 3.9, 24.327]]}, "structure_relaxed_in_r2scan": {"lattice_angstrom": [[3.038, 5.808, 0.0], [-9.115, 5.808, 0.0], [3.174, -4.808, 42.407]], "species": ["In", "In", "In", "In", "Bi", "Bi", "Bi", "Bi", "In", "In", "O", "O", "O", "O", "O", "O", "O", "O", "Ga", "Ga", "Ga", "Ga", "Ga", "Ga", "Ga", "Ga", "O", "O", "O", "O", "O", "O", "O", "O", "Ga", "Ga", "Ga", "Ga", "Ga", "Ga", "Ga", "Ga", "O", "O", "O", "O", "O", "O", "O", "O", "O", "O", "O", "O", "O", "O", "O", "O", "Ga", "Ga", "Ga", "Ga", "Ga", "Ga", "Ga", "Ga", "O", "O", "O", "O", "O", "O", "O", "O", "Ga", "Ga", "Ga", "Ga", "Ga", "Ga", "Ga", "Ga", "O", "O", "O", "O", "O", "O", "O", "O", "O", "O", "O", "O", "O", "O", "O", "O", "Ga", "Ga", "Ga", "Ga", "Ga", "Ga", "Ga", "Ga", "O", "O", "O", "O", "O", "O", "O", "O", "Ga", "Ga", "Ga", "Ga", "Ga", "Ga", "Ga", "Ga", "O", "O", "O", "O", "O", "O", "O", "O", "O", "O", "O", "O", "O", "O", "O", "O", "Ga", "Ga", "Ga", "Ga", "Ga", "Ga", "Ga", "Ga", "O", "O", "O", "O", "O", "O", "O", "O", "Ga", "Ga", "Ga", "Ga", "Ga", "Ga", "Ga", "Ga", "O", "O", "O", "O", "O", "O", "O", "O", "Bi", "In", "Bi", "Bi", "In", "In", "In", "Bi", "Bi", "Bi", "Bi", "In", "In", "In", "In", "Bi", "Bi", "Bi", "Bi", "In", "In", "In", "In", "Bi", "Bi", "Bi", "Bi"], "cartesian_positions_angstrom": [[-4.914, 8.547, -16.335], [-0.875, 5.094, -16.317], [-7.06, 5.968, -16.24], [-2.046, 1.972, -16.267], [-7.23, 8.295, -14.31], [1.279, 5.586, -14.228], [-2.979, 9.82, -14.021], [-2.98, 3.846, -14.046], [-1.488, 6.892, -13.546], [-4.571, 6.873, -13.524], [-1.527, 7.457, -11.059], [-4.565, 7.446, -11.047], [-1.501, 1.694, -10.973], [-7.605, 7.491, -10.944], [1.508, 4.21, -10.931], [-1.478, 4.23, -10.932], [-4.547, 4.209, -10.905], [-4.592, 10.006, -10.925], [-3.047, 8.793, -10.775], [-3.0, 2.971, -10.791], [-6.109, 8.762, -10.73], [0.005, 2.945, -10.7], [1.518, 5.867, -10.077], [-7.61, 5.854, -10.061], [-1.509, 5.86, -10.049], [-4.558, 5.851, -10.034], [-6.085, 5.866, -9.008], [-3.031, 5.887, -9.006], [-0.011, 0.058, -9.004], [0.007, 5.89, -9.005], [-3.041, 8.704, -8.868], [-3.038, 2.913, -8.868], [-6.075, 8.707, -8.828], [0.002, 2.92, -8.806], [-4.556, 2.944, -7.841], [-4.549, 8.753, -7.818], [-1.534, 2.944, -7.814], [1.525, 2.946, -7.794], [-6.079, 11.57, -7.055], [0.0, 5.763, -7.053], [-6.077, 5.76, -7.053], [-3.037, 5.766, -7.051], [-4.557, 4.558, -6.984], [-4.555, 10.366, -6.966], [-1.524, 4.564, -6.968], [1.52, 4.562, -6.95], [-4.554, 7.154, -6.87], [-1.518, 7.162, -6.873], [-7.594, 7.148, -6.862], [-1.524, 1.348, -6.864], [-3.04, 5.969, -5.042], [-0.005, 5.969, -5.041], [-6.073, 5.967, -5.043], [0.001, 0.162, -5.04], [-3.038, 8.578, -4.931], [-3.038, 2.77, -4.931], [-6.076, 8.578, -4.931], [0.0, 2.77, -4.931], [-1.519, 7.369, -4.864], [-1.519, 1.561, -4.864], [-4.557, 7.369, -4.864], [-7.596, 7.369, -4.864], [-3.038, 4.38, -4.054], [0.0, 4.38, -4.054], [-6.076, 4.38, -4.054], [-6.076, 10.188, -4.054], [-1.519, 4.423, -3.02], [1.519, 4.423, -3.02], [-4.557, 4.423, -3.02], [-4.557, 10.231, -3.02], [-1.519, 7.234, -2.931], [-1.519, 1.426, -2.931], [-4.557, 7.234, -2.931], [-7.596, 7.234, -2.931], [0.0, 7.276, -1.897], [0.0, 1.469, -1.897], [-3.038, 7.276, -1.897], [-6.076, 7.276, -1.897], [-1.519, 4.288, -1.087], [1.519, 4.288, -1.087], [-4.557, 4.288, -1.087], [-4.557, 10.096, -1.087], [0.0, 3.079, -1.02], [-6.076, 8.886, -1.02], [-3.038, 3.079, -1.02], [-3.038, 8.886, -1.02], [0.0, 5.69, -0.913], [-6.076, 11.498, -0.913], [-3.038, 5.69, -0.913], [-6.076, 5.69, -0.913], [-1.519, 4.504, 0.913], [1.519, 4.504, 0.913], [-4.557, 4.504, 0.913], [-4.557, 10.312, 0.913], [-1.519, 7.116, 1.02], [-1.519, 1.308, 1.02], [-4.557, 7.116, 1.02], [-7.596, 7.116, 1.02], [0.0, 5.907, 1.087], [0.0, 0.099, 1.087], [-3.038, 5.907, 1.087], [-6.076, 5.907, 1.087], [-1.519, 2.918, 1.897], [1.519, 2.918, 1.897], [-4.557, 2.918, 1.897], [-4.557, 8.726, 1.897], [0.0, 2.961, 2.931], [-6.076, 8.769, 2.931], [-3.038, 2.961, 2.931], [-3.038, 8.769, 2.931], [0.0, 5.772, 3.02], [-6.076, 11.58, 3.02], [-3.038, 5.772, 3.02], [-6.076, 5.772, 3.02], [1.519, 5.814, 4.054], [-7.596, 5.814, 4.054], [-1.519, 5.814, 4.054], [-4.557, 5.814, 4.054], [0.0, 2.826, 4.864], [-6.076, 8.634, 4.864], [-3.038, 2.826, 4.864], [-3.038, 8.634, 4.864], [-7.596, 7.424, 4.931], [-4.557, 7.424, 4.931], [-1.519, 1.616, 4.931], [-1.519, 7.424, 4.931], [1.523, 4.22, 5.03], [-4.554, 10.031, 5.035], [-1.523, 4.225, 5.032], [-4.561, 4.224, 5.037], [-0.001, 3.043, 6.853], [-3.035, 3.048, 6.856], [-6.073, 8.843, 6.868], [-3.043, 8.844, 6.872], [0.004, 5.631, 6.933], [-6.077, 11.434, 6.938], [-3.043, 5.638, 6.96], [-6.074, 5.637, 6.969], [1.521, 4.425, 7.054], [-1.521, 4.44, 7.055], [-4.555, 10.237, 7.061], [-4.559, 4.434, 7.063], [-0.003, 1.436, 7.778], [0.006, 7.246, 7.779], [-6.061, 7.249, 7.834], [-3.055, 7.247, 7.834], [-1.504, 7.27, 8.804], [-7.611, 7.294, 8.808], [-1.516, 1.471, 8.808], [-4.558, 7.28, 8.88], [-4.546, 4.324, 9.011], [-1.508, 4.314, 9.003], [-4.57, 10.138, 9.011], [1.511, 4.344, 9.004], [-6.077, 4.339, 10.06], [-3.027, 4.332, 10.07], [-6.088, 10.157, 10.071], [0.001, 4.347, 10.071], [-1.51, 7.253, 10.696], [-7.599, 7.256, 10.697], [-1.522, 1.45, 10.705], [-4.556, 7.256, 10.826], [-6.126, 5.983, 10.919], [-2.988, 5.971, 10.935], [-0.009, 0.195, 10.952], [-2.994, 8.519, 10.95], [-3.026, 2.693, 10.972], [0.011, 5.99, 10.96], [-6.126, 8.536, 10.973], [-0.006, 2.724, 11.015], [-4.537, 7.092, 13.725], [0.52, 3.451, 14.006], [-0.607, 0.39, 14.304], [-1.924, 5.864, 14.721], [-5.214, 9.481, 15.321], [-3.274, 2.906, 15.367], [-6.858, 6.509, 15.463], [-7.511, 8.909, 17.362], [-3.012, 6.122, 17.468], [-1.189, 1.224, 17.281], [-5.856, 4.14, 17.154], [-2.211, 3.599, 18.862], [-6.724, 6.455, 18.988], [-0.457, 6.3, 19.074], [-5.04, 9.273, 19.144], [-9.117, 5.819, 20.783], [-4.372, 2.896, 20.839], [0.191, 3.813, 20.747], [-4.387, 6.872, 20.905], [-0.56, 6.261, 22.502], [-5.168, 9.278, 22.606], [-2.082, 3.36, 22.728], [-6.764, 6.342, 22.701], [-7.492, 8.707, 24.465], [-2.95, 5.903, 24.309], [-1.341, 1.016, 24.485], [-5.754, 3.844, 24.375]]}}], "notes_on_the_results": {"notes": ["at electron barriers under 0.31 eV the Fermi level is inside r²SCAN's own conduction band, whose electrons may hold the barrier up", "the valence edge is the highest level on the k-mesh, without spin–orbit coupling, so the gap and the hole barrier may be a little over this method's converged values"]}, "run_times": ["structure search with the learned potential PET-MAD (189 atoms): 739 s on 16 vCPUs (AMD EPYC).", "structure search with the learned potential PET-MAD (197 atoms): 631 s on 16 vCPUs (Intel Xeon).", "r²SCAN relaxation of a contact's cell (197 atoms): 673 s on 16 vCPUs (Intel Xeon).", "r²SCAN single point of a contact's cell (197 atoms): 443 s on 32 vCPUs (Intel Xeon).", "r²SCAN single point of the bulk semiconductor in the DFT code (10 atoms): 6 s on 16 vCPUs (AMD EPYC).", "r²SCAN single points of the bulk references in the DFT code, 6 runs (1 to 10 atoms): 4 to 8 s each on 8 vCPUs (AMD EPYC, Intel Xeon)."]}